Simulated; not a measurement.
{"material": "amorphous ZrO₂", "defect": "interstitial Na", "method": "These results are calculated by density functional theory, in the hybrid HSE06 unless a key names another functional. The film is modelled by 6 periodic cells, with no surface, which were chosen from 12 for a low energy and a wide gap. First the learned potential PET-MAD-S 1.6 quenched them from the melt at about 70 K/ps, with springs to keep hot anions from pairing. r²SCAN then aged each by keeping whichever of over 100 local disturbances lowered it, and r²SCAN+rVV10 relaxed it to zero stress. Plain r²SCAN then relaxed its atoms once more. Each site is a random hollow of a cell. The film only relaxes about the defect, and isn't melted or annealed with it, so an impurity that was there during growth may be bonded otherwise. The search can move the defect by a bond or more, and to another place at each charge. Our plane-wave PAW DFT code relaxed each charge at fixed volume and spin, first in r²SCAN (500 eV) from distorted starts and from the neighbouring charges' structures, and then in HSE06 (450 eV) from the best of those, at Γ. Spin–orbit coupling and zero-point motion are left out. Charged cells have Kumagai and Oba's correction, and vertical levels that of Gake et al., both in our own code, with the film's dielectric constants from perturbation theory in r²SCAN, at Γ in one to three of its cells.", "known_error": "In our tests, mostly on vacancies, H and main-group guests in oxides and nitrides, a site's thermodynamic level in HSE06 moved by 0.05 eV in VASP at the same structures (root mean square), by 0.2 in a cell four times as large, and by 0.2 with 60% more starts, which moved a mean of six sites by 0.1. Most hardly moved, and a few by 1 eV or more. Those starts moved HSE06's vertical levels by 0.4 eV, and formation energies in both HSE06 and r²SCAN by 0.2, apart from two sites in Si₃N₄. Where we compared them, HSE06's gaps of such cells lay from about 1.5 eV under measured ones (SiO₂ and AlN) to about 1 over (Nb₂O₅), so whether a level near an edge is in a real film's gap isn't settled.", "check_against_measurements": "In HSE06, eleven vertical levels in amorphous oxides were 0.9 eV from measured absorption, photoemission and detrapping energies (root mean square), which misses our bar of 0.6, though an absorption also has the attraction that these leave out. The error in a change was 1.2 eV, against 2.1 for predicting none. HSE06's thermodynamic levels in two silicate glasses failed against redox potentials in melts: under 80% of pairs were in order, and changes were worse than predicting none. A melt compensates each charge and these cells don't, and the errors follow the defect's charge, by about 1 eV for each unit.", "definitions": "A level is the Fermi level at which two relaxed charges are equal in energy, whatever barrier lies between them. A vertical level keeps the atoms of its first charge, and has no attraction between electron and hole. Each method's edges are its own highest filled and lowest empty levels of the same cell with nothing added. They can be tail states, and they and the film's own traps can lie on the miscoordinated atoms that a fast quench leaves. U is the level at which a charge gains an electron less that at which it loses one. It is given only at sites where every carrier is on or beside the defect, and the spin on the Na changes in both steps with no bond between anions made or broken, so its mean needn't be the difference of the mean levels. A carrier counts as spread if under about half of it lies in a sphere of 15 atoms' volume. So small a cell can't hold a shallow, hydrogen-like state. A state with no unpaired electron is spin-restricted. Each method has its own state of each charge, which is the lowest that it found, except that one with a spread carrier has to be 0.7 eV lower to count, and one with a carrier trapped elsewhere 0.5 eV. Charges that weren't tried can be lower, as the film itself can trap further carriers. A bond is any contact within 0.45 Å of the covalent radii's sum that no third atom bridges at over 80°. Formation energies have the Fermi level at the method's own valence edge, and exchange atoms with bcc Na. They leave out what the glass itself gained, where undoing the defect shows a gain. If the Na held all the change, its formal valence would be the charge. An atom's spin or share is that in its Voronoi cell.", "charges_tried": ["+1", "0"], "site": "4 of 6", "place_angstrom": [5.03, 7.82, 10.41], "the_host_cells_atoms_by_number_of_bonds_in_r2scan": {"O": {"2": 1, "3": 39, "4": 31, "5": 1}, "Zr": {"5": 1, "6": 10, "7": 18, "8": 6, "9": 1}}, "structure_before_relaxing_made_from_the_r2scan_host": {"lattice_angstrom": [[11.041, -0.107, 0.122], [-0.105, 10.782, 0.028], [0.122, 0.026, 10.953]], "positions_angstrom": {"O1": [5.51, 8.08, 8.32], "O2": [8.86, 9.59, 6.84], "O3": [7.61, 2.28, 3.08], "O4": [1.16, 2.98, 8.62], "O5": [11.15, 0.5, 3.02], "O6": [10.38, 8.75, 3.16], "O7": [1.52, 3.02, 2.98], "O8": [6.47, 6.99, 5.69], "O9": [3.62, 4.67, 4.07], "O10": [1.68, 5.75, 6.64], "O11": [10.13, 2.62, 3.97], "O12": [0.01, 10.02, 5.31], "O13": [8.97, 2.96, 6.81], "O14": [3.44, 6.19, 1.74], "O15": [5.95, 10.81, 1.0], "O16": [10.96, 1.45, 0.61], "O17": [1.36, 7.7, 2.43], "O18": [6.65, 10.37, 7.87], "O19": [3.98, 9.47, 10.57], "O20": [6.3, 4.5, 7.44], "O21": [0.98, 7.93, 10.6], "O22": [0.72, 5.46, 1.34], "O23": [4.55, 5.43, 10.55], "O24": [4.47, 9.23, 6.11], "O25": [5.47, 8.26, 1.84], "O26": [9.02, 11.32, 9.09], "O27": [6.74, 1.75, 6.03], "O28": [7.2, 5.17, 1.77], "O29": [3.93, 6.95, 5.13], "O30": [5.68, 6.32, 3.46], "O31": [2.52, 0.99, 10.52], "O32": [7.64, -1.32, 10.39], "O33": [5.76, 2.84, 0.75], "O34": [9.82, 8.29, 8.94], "O35": [1.56, 7.88, 5.03], "O36": [2.75, 9.08, 8.3], "O37": [1.91, 10.08, 1.52], "O38": [4.08, 3.5, 6.29], "O39": [7.22, 4.72, 9.86], "O40": [0.88, 5.55, 4.19], "O41": [8.94, 8.22, 0.98], "O42": [7.56, 8.13, 3.37], "O43": [6.88, 9.59, 5.28], "O44": [6.84, 4.45, 4.73], "O45": [9.06, 0.79, 5.12], "O46": [0.67, 7.89, 7.31], "O47": [8.34, 10.53, 2.71], "O48": [5.5, -0.41, 3.36], "O49": [9.83, 6.15, 10.54], "O50": [5.21, 0.97, 9.47], "O51": [3.99, 3.34, 8.91], "O52": [4.86, 1.91, 4.15], "O53": [9.47, 3.35, 9.7], "O54": [9.57, 6.08, 2.7], "O55": [1.84, 5.56, 9.3], "O56": [7.26, 2.23, 8.6], "O57": [9.19, 7.46, 5.36], "O58": [6.47, 7.07, 10.67], "O59": [8.13, 1.59, 0.54], "O60": [2.18, 0.72, 4.27], "O61": [10.13, 5.5, 7.65], "O62": [3.83, 1.21, 1.72], "O63": [4.37, 0.84, 7.04], "O64": [9.39, 4.86, 4.84], "O65": [3.43, 8.74, 3.34], "O66": [2.5, 3.34, 0.59], "O67": [1.54, 2.87, 5.88], "O68": [10.7, 0.94, 7.19], "O69": [9.55, 3.51, 1.63], "O70": [7.68, 6.7, 8.24], "O71": [0.52, 10.59, 9.18], "O72": [4.08, 5.98, 7.49], "Zr73": [10.72, 9.62, 7.65], "Zr74": [2.8, 7.58, 6.77], "Zr75": [7.3, 9.25, 1.59], "Zr76": [3.0, 2.78, 4.47], "Zr77": [8.45, 4.33, 8.25], "Zr78": [0.15, 6.69, 9.0], "Zr79": [5.44, 2.51, 7.7], "Zr80": [7.26, 0.61, 10.04], "Zr81": [8.38, 7.53, 10.12], "Zr82": [1.66, 1.44, 1.62], "Zr83": [7.89, 3.7, 0.48], "Zr84": [10.78, 4.38, 3.03], "Zr85": [10.85, 1.71, 9.5], "Zr86": [5.32, 11.05, 5.41], "Zr87": [4.04, 9.83, 1.67], "Zr88": [5.87, 1.57, 2.38], "Zr89": [5.1, 5.24, 5.52], "Zr90": [5.41, 8.26, 4.19], "Zr91": [10.85, 6.29, 5.84], "Zr92": [1.23, 9.45, 3.61], "Zr93": [1.96, 9.71, 10.28], "Zr94": [7.88, 6.15, 3.91], "Zr95": [2.4, 4.1, 7.58], "Zr96": [9.0, 9.47, 4.52], "Zr97": [2.4, 5.25, 0.23], "Zr98": [5.48, 6.19, 1.32], "Zr99": [2.59, 6.54, 3.58], "Zr100": [8.26, 3.01, 4.91], "Zr101": [0.26, 1.38, 5.06], "Zr102": [9.49, 1.45, 2.2], "Zr103": [7.15, 8.35, 7.05], "Zr104": [4.1, 2.28, 10.67], "Zr105": [10.69, 7.28, 1.55], "Zr106": [8.44, 0.9, 7.16], "Zr107": [4.62, 9.93, 8.41], "Zr108": [5.67, 6.0, 8.92], "Na109": [5.03, 7.82, 10.41]}}, "gap_in_hse06_ev": 4.98, "gap_in_r2scan_ev": 3.82, "levels": [{"charges": "+1/0", "above_valence_edge_in_hse06_ev": 4.26, "below_conduction_edge_in_hse06_ev": 0.72, "above_valence_edge_in_r2scan_ev": 3.37, "notes_on_hse06": ["Here a carrier lies mainly on the film's atoms beyond the defect's first neighbours at charge 0, in a trap that the film has anyway or that the defect made."]}], "states_in_hse06": [{"charge": "+1", "unpaired_electrons": 0, "lowest_of_the_charges_tried_at_fermi_levels": "below 4.26 eV", "formation_energy_in_r2scan_ev": -2.81, "correction_included_in_hse06_ev": 0.21, "bonds_of_the_added_Na": "O at 2.08, O at 2.18, O at 2.28, O at 2.30, O at 2.36, O at 2.69 Å", "unpaired_electrons_tried_in_either_method": [0], "starts": {"HSE06": 3, "r²SCAN": 8}, "largest_force_ev_per_angstrom": 0.026, "relaxed_positions_of_atoms_that_moved_over_0.15_angstrom": {"O1": [5.53, 8.11, 8.6], "O2": [8.76, 9.49, 6.9], "O15": [6.0, 11.07, 1.09], "O16": [10.86, 1.27, 0.56], "O19": [3.93, 9.69, 10.62], "O23": [4.45, 5.53, 10.42], "O24": [4.69, 9.14, 6.31], "O25": [5.44, 8.48, 1.82], "O28": [7.44, 4.93, 1.86], "O30": [5.75, 6.29, 3.27], "O32": [7.49, -1.25, 10.43], "O33": [5.22, 3.33, 1.11], "O39": [7.22, 4.51, 9.8], "O49": [9.6, 6.0, 10.47], "O53": [9.65, 3.36, 9.53], "O57": [9.32, 7.45, 5.25], "O58": [6.61, 6.73, 10.92], "O59": [8.01, 2.02, 0.5], "O66": [2.32, 3.35, 0.5], "O69": [9.91, 3.44, 1.58], "O72": [4.22, 6.03, 7.42], "Zr80": [7.3, 0.8, 10.12], "Zr81": [8.25, 7.65, 10.1], "Zr83": [8.53, 4.12, 0.31], "Zr85": [10.93, 1.6, 9.43], "Zr87": [4.03, 10.0, 1.79], "Zr88": [5.79, 1.83, 2.4], "Zr98": [5.55, 5.46, 1.33], "Zr103": [6.89, 8.4, 7.01], "Zr108": [5.75, 5.86, 8.87], "Na109": [4.69, 7.76, 10.78]}}, {"charge": "0", "unpaired_electrons": 1, "carriers": "some trapped elsewhere in the film", "lowest_of_the_charges_tried_at_fermi_levels": "above 4.26 eV", "formation_energy_in_r2scan_ev": 0.56, "bonds_of_the_added_Na": "O at 2.20, O at 2.24, O at 2.24, O at 2.42, O at 2.52, O at 2.62 Å", "atoms_with_most_spin": [{"atom": "Zr107", "spin": 0.38, "from_the_added_atom_angstrom": 3.1, "bonds": "O at 2.09, O at 2.13, O at 2.14, O at 2.21, O at 2.24, O at 2.32, O at 2.46 Å"}, {"atom": "Zr93", "spin": 0.28, "from_the_added_atom_angstrom": 2.9, "bonds": "O at 2.00, O at 2.06, O at 2.06, O at 2.15, O at 2.29, O at 2.31 Å"}], "unpaired_electrons_tried_in_either_method": [1], "starts": {"HSE06": 3, "r²SCAN": 15}, "largest_force_ev_per_angstrom": 0.027, "relaxed_positions_of_atoms_that_moved_over_0.15_angstrom": {"O36": [2.72, 8.87, 8.29], "O70": [7.65, 6.89, 8.23], "Zr93": [1.98, 9.86, 10.25], "Zr103": [6.96, 8.48, 7.08], "Zr107": [4.47, 10.01, 8.32], "Na109": [3.53, 7.44, 9.81]}}]}